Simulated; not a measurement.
{"formula": "Bi3CmS6", "space_group": "P2_1/m", "property": "effective masses", "method": {"name": "r²SCAN+rVV10 without spin–orbit coupling or phonons, as the bare bands' conductivity masses, averaged over each edge's carriers at 300 K", "program": "The DFT code and BoltzTraP2 26.3.1", "known_error": "We have no test on magnets or on f bands, whose masses depend strongly on the functional."}, "notes": ["A carrier's mass is the harmonic mean over directions.", "The distance to the next band is the least at one k-point, among the states within 0.1 eV of the edge.", "The moments are held in their order, which a real crystal may have lost at 300 K. Another order, even of nearly the same energy, can halve or double a heavy mass.", "In reality an actinide's 5f bands are much changed by spin–orbit coupling and by correlation, which are left out, so the figures for any edge that is made of them are only a rough guide.", "The remaining notes are on the crystal's structure and ground state.", "Nearly all the compounds of Cm from which the hull is built are copies of like elements' compounds, so a missing competing phase is likelier than usual.", "Without spin–orbit coupling, the gap in r²SCAN+rVV10 of a compound of Pb, Bi or Po can be far wider than the real one, as it is in PbTe and Bi₂Te₃.", "With spin–orbit coupling a gap in r²SCAN+rVV10 is usually too narrow, so it needn't be nearer the real one than the gap without.", "r²SCAN+rVV10 can choose the wrong magnetic order, or give one to a crystal that really has none."], "caution": "The crystal's structure or ground state is in some doubt; see the notes after the results.", "values": {"electron_mass_mₑ": 0.75, "electron_masses_by_direction_mₑ": {"along b": 0.46, "normal to the ab plane": 0.75, "along a": 2.1}, "electron_density_of_states_mass_mₑ": 0.78, "effective_density_of_conduction_states_at_300_K_per_cm3": 1.7e+19, "distance_to_the_next_conduction_band_of_its_spin_eV": 0.39, "hole_mass_mₑ": 1.2, "hole_masses_by_direction_mₑ": {"along a": 0.67, "along b": 1.3, "normal to the ab plane": 6.6}, "hole_density_of_states_mass_mₑ": 1.5, "effective_density_of_valence_states_at_300_K_per_cm3": 4.6e+19, "distance_to_the_next_valence_band_of_its_spin_eV": 0.07}, "structure": {"cell": {"a": 11.445, "b": 3.971, "c": 11.586, "beta": 105.66}, "sites": [["Bi", "2e", 0.0719, 0.25, 0.1659], ["Bi", "2e", 0.3454, 0.25, 0.9096], ["Bi", "2e", 0.8084, 0.25, 0.5152], ["Cm", "2e", 0.4614, 0.25, 0.313], ["S", "2e", 0.0308, 0.25, 0.3827], ["S", "2e", 0.0874, 0.25, 0.9099], ["S", "2e", 0.3927, 0.25, 0.5391], ["S", "2e", 0.5694, 0.25, 0.8842], ["S", "2e", 0.6938, 0.25, 0.2469], ["S", "2e", 0.7356, 0.25, 0.7135]], "relaxed_in": "r²SCAN+rVV10", "starting_structure": "a guess, made by putting other elements into another crystal's structure, with its cell estimated from like compounds, by learned potentials and a fit to DFT's volumes"}, "ground_state": {"method": "r²SCAN+rVV10", "program": "dft", "energy_above_hull_meV_per_atom": 10, "magnetic_order": "antiferromagnetic"}, "notes_on_the_results": {"notes": ["The magnetic cell is twice as large as the crystal's primitive cell. That folds the bands, so the next band can be the same one, brought from another wavevector.", "The remaining notes are on the crystal's structure and ground state.", "The ground state's band edges weren't searched for again with spin–orbit coupling, so its gap with that may be too wide."]}, "run_times": {"this_property": ["r²SCAN+rVV10 single point with band energies, 9 runs (40 atoms, 40 k-points, spin-polarised): from 3.5 min (bands at 28 k-points) to 15 min (bands at 220 k-points) on 16 vCPUs (Intel Xeon), summing to 92 min.", "BoltzTraP2, band interpolation and Boltzmann transport (40 atoms, 16 bands, 504 irreducible k-points): 13 s on 4 vCPUs (AMD EPYC).", "Together these used 25 vCPU-hours."]}}